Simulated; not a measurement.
{"formula": "RbBaAg2Te4", "space_group": "I4mm", "property": "electric field gradients and quadrupole couplings", "method": {"name": "r²SCAN+rVV10", "program": "dft", "known_error": "In our tests on 74 crystals, 83 quadrupole couplings of various elements lay typically 10% from the measured ones, and within 25% four times in five, though small ones can be far off."}, "notes": ["The gradients are for atoms at rest. Vzz is the tensor's principal value of largest size. A coupling is the size of eQVzz/h, for the isotope's tabulated quadrupole moment Q (Stone, IAEA, INDC(NDS)-0833, 2021). A site's number counts its element's sites in the structure's order.", "Spin–orbit coupling is left out, which can move the gradients at and beside Te. In our tests it moved some heavy elements' by next to nothing, and Bi's in Bi₂Se₃ by over half."], "caution": "Some of these results are doubtful; see the notes after them.", "values": {"sites": {"Rb": {"Vzz_1e21_V_per_m2": -0.31, "asymmetry": 0.0, "Vzz_axis": "along c", "isotope": "87Rb", "quadrupole_coupling_size_MHz": 0.987, "highest_NQR_line_MHz": 0.494}, "Ag": {"Vzz_1e21_V_per_m2": -3.25, "asymmetry": 0.95}, "Ba": {"Vzz_1e21_V_per_m2": 2.21, "asymmetry": 0.0, "isotope": "137Ba", "quadrupole_coupling_size_MHz": 12.6, "highest_NQR_line_MHz": 6.31}, "Te1": {"Vzz_1e21_V_per_m2": 3.68, "asymmetry": 0.0}, "Te2": {"Vzz_1e21_V_per_m2": 6.99, "asymmetry": 0.0}, "Te3": {"Vzz_1e21_V_per_m2": -65.7, "asymmetry": 0.11}}}, "structure": {"cell": {"a": 4.543, "c": 24.607}, "sites": [["Rb", "2a", 0, 0, 0], ["Ag", "4b", 0, 0.5, 0.1351], ["Ba", "2a", 0, 0, 0.7635], ["Te", "2a", 0, 0, 0.2114], ["Te", "2a", 0, 0, 0.5671], ["Te", "4b", 0, 0.5, 0.3768]], "relaxed_in": "r²SCAN+rVV10", "starting_structure": "a calculated one, made by putting other elements into a structure from the Materials Project or the Crystallography Open Database and relaxing it with the learned potential PET-OMat"}, "ground_state": {"method": "r²SCAN+rVV10", "program": "dft", "energy_above_hull_meV_per_atom": 0, "magnetic_order": "none"}, "notes_on_the_results": {"notes": ["At Ag, Ba, Te1, Te2 and Te3, a coarser mesh of k-points may change the gradient by up to a quarter, or by 0.04 × 10²¹ V/m² where it is small.", "Where the asymmetry is near 1, Vzz's sign and axis say little.", "The remaining notes are on the crystal's structure and ground state.", "Spin–orbit coupling takes the ground state's density of states at the Fermi level from 0.25 to 0.18 per eV per atom."]}, "run_times": {"this_property": ["r²SCAN+rVV10 single point with electric field gradients, 2 runs (8 atoms): 37 s (1,600 k-points) and 60 s (800 k-points) on 16 vCPUs (Intel Xeon)."]}}